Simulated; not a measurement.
{"property": "capture of carriers at a defect's level", "host": "silicon", "formula": "Si", "space_group": "Fd-3m", "defect": "C on a site of Si next to an interstitial Na", "symbol": "C_Si–Na_i", "level": "(0/-1)", "series": ["Capture at the levels of C_Si–Na_i in silicon", "Capture at the (0/-1) level of C_Si in silicon, alone and with a neighbouring defect", "Capture at the (0/-1) level of Na_i in silicon, alone and with a neighbouring defect"], "method": "Every value is calculated by DFT, and not measured, in our plane-wave PAW DFT code. Each is under its method's name: the screened hybrid HSE06; DD-r²SCAN, which is r²SCAN with a share of 1/ε∞ = 0.089 of unscreened exact exchange; the middle-range hybrid HISS; or plain r²SCAN, whose gap is too narrow. The cell has 216 sites, on r²SCAN's lattice, with a shifted 2×2×2 k-mesh and smooth cutoffs centred on 390 eV (HSE06, DD-r²SCAN, HISS and r²SCAN). Each charge's start came from a search of many sites, shapes and spins in r²SCAN and HSE06, on an earlier build. HSE06 relaxed those starts. To find two states that a downhill path joins, one charge's structure is then given the other charge and relaxed. Each method relaxed both states at those spins, and followed each along the line through the minima, with closed shells kept unpolarised. Lower electronic states were searched for at both minima's structures, and not at the other points. The points take a looser SCF tolerance than the default, which moved a test's energy by under 0.2 meV. Where the carrier leaves its orbital on the defect, the difference of the two curves is extended as a straight line. Levels have Kumagai and Oba's correction (Phys. Rev. B 89, 195205), and count from that method's own band edges. Cross-sections follow Alkauskas, Yan and Van de Walle (Phys. Rev. B 90, 075202), on each method's anharmonic curves. All take HSE06's electron–phonon coupling with the bands within 26 meV of the edge, uncorrected for the cell's charge, and a point charge's Sommerfeld factor at HSE06's harmonic mean mass. That analysis is by our own code. There is no spin–orbit coupling, dispersion term, vibrational entropy or narrowing of the gap by vibrations.", "lab_check": {"result": "This kind missed most of the marks that were set before it was compared with measurements. Only its levels passed. The figures are HSE06's, mostly for Si, Ge and GaN, and no gate oxide or silicon nitride was checked.", "levels": "Passed in HSE06 and DD-r²SCAN, and missed in the other two. 55 of 57 were found, and missed by 0.13 eV on average (10% of the gap), and by up to 0.67. DD-r²SCAN's missed by 0.13, HISS's by 0.18 and r²SCAN's by 0.28. Differences within a host missed by 0.14 eV, which is 90% of their mean size, though those over 0.2 eV had the right sign in 93% of pairs. The only three in oxides (Ga₂O₃ and ZnO) were all about 0.4 eV too shallow (34 to 71% of their depth). HSE06's gaps of GaN and AlN are 8% too narrow, and the other hybrids' 5 to 16% too wide. Oxides' gaps may be further off.", "relaxation_energies": "Missed. 20 were too large by 0.17 eV on average (53% of the measured mean), as an offset and not a factor, and the other hybrids' were larger still. In GaN about 0.07 eV of that comes from how the measured ones are defined. Changes within a host were good to 28%, and those over 0.1 eV had the right sign in 96% of pairs. Ten phonon energies were 37% too low, largely as they leave out the ions beyond the cell.", "light": "Missed. All 16 energies were too low, by 0.45 eV on average (17%; DD-r²SCAN's missed by 12% and HISS's by 11%) and by up to 1.3 in ZnO, though changes over 0.2 eV within a host all had the right sign. Ten widths in GaN were within 11% on average, but their order was unreliable.", "cross_sections": "Missed badly. 30 of 44 got a value. The 16 that release under three times their relaxation energy were off by a median factor of 10, and by up to 10⁵. The other 14 were off by a median factor of about 6,000, and by up to 10¹⁰ or more, nearly all too low, as were all 7 at attractive centres.", "barriers": "Missed. The cross-sections' own had a value for only 11, which missed by 0.02 eV on average, or as much as their size. Of the 16 classical barriers on the curves, 8 were under 0.1 eV, and the rest were 0.12 to 2.3 eV. So a high barrier or a small cross-section here doesn't show that the real capture is slow."}, "known_error": "A random sample, of 69 levels of 25 defects, was repeated in HSE06 in a cell about twice as large, at one k-point. In gaps over 2 eV the levels moved by 0.3% of the gap on average, the relaxation energies by 1.5% of their mean and the barriers by 5% of theirs. In narrower gaps those were 1.3%, 7% and 27%, the last mostly in a few cases. Cross-sections typically moved under twofold, but at worst by over 10⁵ (in Ge). By the later, fuller set of those repeats, about one in nine distances between the minima, and one in seven Huang–Rhys factors, moved by 10% or more. Searching 26 crossings in all coordinates changed their barriers by about 20% of their mean, and lowered 5 by over 0.1 eV. In a small cell, VASP's HSE06 repeated 172 sums of the two relaxation energies to 0.3% of their mean in the wider gaps, and to 0.5% in the narrower. In one more it ended in another electronic state, and was 55% higher. A barrier that rests on an extended curve is rough. Searching 61 defects again, with three times the random moves, found a lower state at 7 of their 183 stable charges (4%).", "definitions": "Q is the mass-weighted distance along the straight line from the higher charge's minimum (x = 0) to the lower's (x = 1). A charge's relaxation energy is its energy at the other's structure above its own minimum. Its phonon energy is from the cell's curvature along Q about that minimum, and its Huang–Rhys factor counts the phonons in its relaxation. A barrier on the curves is the least classical energy at which the two states meet, with the carrier at its band's edge. Tunnelling or a crossing off the line can make a real activation energy far lower, and a repulsive centre's field adds to it. Marcus's is (released − λ)²/4λ, for the mean relaxation energy λ, where the two are within twofold. A capture is inverted if it releases more than the final charge's relaxation energy. Light's energies are vertical ones, between the level and that band's edge. They're given where they lie in the gap and both charges keep the carrier on the defect, and don't show that it glows. A width is at half height, for a Gaussian. It takes one vibration along the line for all those in the cell, and so is narrower than they would give wherever soft and stiff ones both take part. A cross-section is for direct capture by many phonons alone, into one final structure, and is the coefficient over √(3kT/m), with the density-of-states mass. It leaves out capture through excited or hydrogen-like states, other vibrations, Auger capture and light, so a real one can be far larger. The carrier is taken to be in its band, though many oxides trap holes by themselves. A host's atom between the sites, with an empty site beside it, has sometimes just swung aside by about 1 Å, with its bonds whole. A small v is a vacancy.", "notes_with_values_in_HSE06_unless_they_name_another_method": ["Some of these results are doubtful; see the notes after them."], "band_gap_eV": {"HSE06": 1.14, "DD-r²SCAN": 1.15, "HISS": 1.42, "r²SCAN": 0.77}, "level_above_valence_band_eV": {"HSE06": 0.72, "DD-r²SCAN": 0.77, "HISS": 1.03, "r²SCAN": 0.52}, "distance_between_the_minima_u½Å": {"HSE06": 3.53, "DD-r²SCAN": 3.15, "HISS": 3.41, "r²SCAN": 3.08}, "longest_move_of_an_atom_Å": {"HSE06": 0.57, "DD-r²SCAN": 0.46, "HISS": 0.52, "r²SCAN": 0.46}, "states": [{"charge": 0, "net_spin_μB": 1, "structure_in_HSE06": "One Si lies between the sites, with 3 Si at 2.29 to 2.36 Å and 1 Na at 2.56 Å. One Na lies between the sites, with 1 C at 2.37 Å and 8 Si at 2.50 to 3.01 Å. One C lies 0.61 Å from a 4-fold site of Si, with 3 Si at 1.88 to 1.90 Å and 1 Na at 2.37 Å. A 4-fold site of Si is empty, 1.14 Å from the Si, 1.67 Å from the Na and 2.97 Å from the C.", "relaxation_energy_eV": {"HSE06": 0.2, "DD-r²SCAN": 0.19, "HISS": 0.22, "r²SCAN": 0.17}, "phonon_energy_meV": {"HSE06": 13, "DD-r²SCAN": 13, "HISS": 13, "r²SCAN": 13}, "Huang_Rhys_factor": {"HSE06": 15.0, "DD-r²SCAN": 14.0, "HISS": 16.0, "r²SCAN": 13.0}}, {"charge": -1, "net_spin_μB": 0, "structure_in_HSE06": "One Si lies between the sites, with 6 Si at 2.34 to 2.90 Å and 1 Na at 2.57 Å. One Na lies between the sites, with 1 C at 2.26 Å and 8 Si at 2.57 to 3.30 Å. One C lies 0.72 Å from a 4-fold site of Si, with 3 Si at 1.88 to 1.90 Å and 1 Na at 2.26 Å. A 4-fold site of Si is empty, 1.50 Å from the Si, 1.23 Å from the Na and 3.08 Å from the C.", "relaxation_energy_eV": {"HSE06": 0.19, "DD-r²SCAN": 0.19, "HISS": 0.22, "r²SCAN": 0.17}, "phonon_energy_meV": {"HSE06": 13, "DD-r²SCAN": 15, "HISS": 15, "r²SCAN": 14}, "Huang_Rhys_factor": {"HSE06": 15.0, "DD-r²SCAN": 13.0, "HISS": 15.0, "r²SCAN": 12.0}}], "electron_capture": {"reaction": "C_Si–Na_i(0) + e⁻ → C_Si–Na_i(-1)", "centre": "neutral", "energy_released_eV": {"HSE06": 0.42, "DD-r²SCAN": 0.38, "HISS": 0.39, "r²SCAN": 0.25}, "barrier_on_the_curves_eV": {"HSE06": 0.14, "DD-r²SCAN": 0.09, "HISS": 0.06, "r²SCAN": 0.02}, "Marcus's_barrier_eV": {"HSE06": 0.06, "DD-r²SCAN": 0.05, "HISS": 0.03, "r²SCAN": 0.01}, "emitted_light_eV": {"HSE06": 0.22, "DD-r²SCAN": 0.19, "HISS": 0.17, "r²SCAN": 0.09}, "its_width_at_0_K_eV": {"HSE06": 0.1, "DD-r²SCAN": 0.1, "HISS": 0.11}, "absorbed_light_that_frees_the_carrier_eV": {"HSE06": 0.61, "DD-r²SCAN": 0.56, "HISS": 0.61, "r²SCAN": 0.42}, "direct_multiphonon_cross_section_at_300_K_cm²": {"HSE06": 5.5e-16, "DD-r²SCAN": 2.3e-15, "HISS": 4.7e-15, "r²SCAN": 1.5e-14}, "its_range_among_the_hybrids_in_decades": 0.9, "in_HSE06": {"coupling_eV_per_u½Å": 0.013, "coupling_taken_at": "C_Si–Na_i(-1)", "Sommerfeld_factor_at_300_K": 1.0, "coefficient_at_300_K_cm³_per_s": 1.1e-08, "cross_section_cm²": {"150 K": 6.8e-17, "450 K": 1.5e-15}, "its_activation_energy_near_300_K_eV": 0.07}}, "hole_capture": {"reaction": "C_Si–Na_i(-1) + h⁺ → C_Si–Na_i(0)", "centre": "attractive", "energy_released_eV": {"HSE06": 0.72, "DD-r²SCAN": 0.77, "HISS": 1.03, "r²SCAN": 0.52}, "barrier_rests_on_an_extended_curve_in": "HSE06, DD-r²SCAN and r²SCAN", "barrier_on_the_curves_eV": {"HSE06": "1.2 to 2.3, by where the extension begins", "DD-r²SCAN": "0.9 to over 2.5, by where the extension begins", "HISS": "not found, as too few points count", "r²SCAN": "0.3 to 0.6, by where the extension begins"}, "Marcus's_barrier_eV": {"HSE06": 0.36, "DD-r²SCAN": 0.46, "HISS": 0.75, "r²SCAN": 0.19}, "emitted_light_eV": {"HSE06": 0.53, "DD-r²SCAN": 0.59, "HISS": 0.81, "r²SCAN": 0.35}, "its_width_at_0_K_eV": {"HSE06": 0.1, "DD-r²SCAN": 0.11, "HISS": 0.12, "r²SCAN": 0.1}, "absorbed_light_that_frees_the_carrier_eV": {"HSE06": 0.92, "DD-r²SCAN": 0.96, "HISS": 1.25, "r²SCAN": 0.69}, "no_cross_section": "The curves give none."}, "agreement_between_methods": {"the_level_lies": {"in the gap's upper half": "HSE06, DD-r²SCAN, HISS and r²SCAN"}, "the_electron's_capture_is": {"inverted": "HSE06, DD-r²SCAN, HISS and r²SCAN"}, "the_hole's_capture_is": {"inverted": "HSE06, DD-r²SCAN, HISS and r²SCAN"}, "range_of_λ_among_the_hybrids_as_percent_of_its_mean": 16}, "atoms_in_HSE06": {"orbital_that_takes_the_carrier": "By Löwdin's projections at x = 0.4 and one k-point, which can make like atoms differ, it has 46% on Si1 (mostly p), and 9% on the half of the atoms that is furthest from the defect.", "bonds_and_near_distances_that_change_most_Å_from_0_to_-1": ["Si8–Na1 2.915 → 3.300", "Si9–Na1 2.915 → 3.298", "Si10–Na1 3.005 → 3.365", "Si11–Na1 3.005 → 3.363", "Si3–Na1 3.534 → 3.273", "Si2–Na1 3.534 → 3.275"], "columns": "atom | place at x = 0, in Å from the defect's middle | move to x = 1, in Å | moments at x = 0 and 1, in μB", "nearest_atoms": ["C1 | -1.20 -1.53 1.20 | -0.05 -0.10 0.05 | 0.01 0.00", "Si1 | 1.23 0.72 -1.23 | 0.17 0.27 -0.17 | 0.39 0.00", "Na1 | -0.58 0.67 0.58 | 0.25 -0.45 -0.24 | 0.03 0.00", "Si2 | -2.06 -2.44 -0.20 | -0.03 -0.05 0.01 | 0.00 0.00", "Si3 | 0.20 -2.44 2.06 | -0.01 -0.05 0.03 | 0.00 0.00", "Si4 | -2.21 -0.29 2.21 | 0.04 0.02 -0.04 | 0.00 0.00", "Si5 | 2.02 -1.28 -2.02 | -0.06 0.07 0.06 | 0.04 0.00", "Si6 | 2.06 1.61 0.80 | -0.01 0.02 0.01 | 0.04 0.00", "Si7 | -0.80 1.61 -2.06 | -0.01 0.02 0.01 | 0.04 0.00", "Si8 | -2.19 2.83 -0.54 | 0.02 -0.01 0.00 | 0.01 0.00", "Si9 | 0.54 2.83 2.19 | 0.00 -0.01 -0.02 | 0.01 0.00", "Si10 | -3.49 1.36 0.87 | 0.03 0.00 -0.02 | 0.00 0.00", "Si11 | -0.87 1.36 3.49 | 0.02 0.00 -0.03 | 0.00 0.00", "Si12 | 3.34 0.14 -3.34 | -0.02 -0.01 0.02 | 0.04 0.00"]}, "curves_in_HSE06": {"columns": "x | Q in u½Å | the cell's energy in eV above its own minimum, of C_Si–Na_i(0) | of C_Si–Na_i(-1). Brackets mark a point that the curve leaves out, as one charge's electrons are changing their state there or before it, and a dash one that wasn't obtained.", "points": ["-2.12 | -7.49 | 2.124 | (2.801)", "-1.59 | -5.62 | 1.107 | (1.741)", "-1.06 | -3.74 | 0.428 | 0.960", "-0.53 | -1.87 | 0.088 | 0.468", "0.00 | 0.00 | 0.000 | 0.194", "0.20 | 0.71 | 0.009 | 0.128", "0.40 | 1.41 | 0.035 | 0.075", "0.60 | 2.12 | 0.074 | 0.036", "0.80 | 2.82 | 0.127 | 0.010", "1.00 | 3.53 | 0.195 | 0.000", "1.53 | 5.40 | 0.470 | 0.089", "2.06 | 7.27 | 0.955 | 0.437", "2.59 | 9.15 | (1.655) | 1.171", "3.12 | 11.02 | – | 2.449"]}, "host_crystal": {"primitive_cell_Å": ["0.0000 2.7221 -2.7221", "-2.7221 -2.7221 0.0000", "0.0000 2.7221 2.7221"], "supercell_matrix": [[-3, -6, -3], [-3, 0, 3], [-3, 0, -3]], "nearest_image_Å": 16.3, "means_over_directions_in_HSE06": {"optical_permittivity": 11.22, "static_permittivity": 11.2}, "masses_of_one_band_and_valley_in_HSE06": {"electron": {"density_of_states": 0.32, "harmonic_mean": 0.26}, "hole": {"density_of_states": 0.57, "harmonic_mean": 0.22}}}, "notes_on_the_results": {"notes_with_values_in_HSE06_unless_they_name_another_method": ["C_Si–Na_i(0) is never the lowest charge (a negative U), by at least 0.16 eV: +1 and -1 are equal at 0.88 eV from the valence band's edge.", "In the search for starts this pair at 0 lay above its separated parts at every Fermi level, so there it isn't bound, and would last only while they can't move.", "In DD-r²SCAN and r²SCAN the range of the hole's barrier includes an extension from a point at which two orbitals seem to mix, which tends to be too high."]}, "run_times": ["HSE06 relaxation and search for lower electronic states in our DFT code, 3 runs (217 atoms): 39 to 44 s each on one H100.", "HSE06 in our DFT code: both charges' relaxations, the points of both curves, and the searches for lower electronic states (217 atoms): 396 s on one H100.", "HSE06 relaxation of the perfect supercell, and band edges in the primitive cell, in our DFT code (216 atoms): 16 s on one H200.", "HSE06 electron–phonon couplings with the band edges in our DFT code (217 atoms): 345 s on one H100.", "DD-r²SCAN in our DFT code: both charges' relaxations, the points of both curves, and the searches for lower electronic states (217 atoms): 553 s on one H100.", "DD-r²SCAN relaxation of the perfect supercell, and band edges in the primitive cell, in our DFT code (216 atoms): 20 s on one H200.", "HISS in our DFT code: both charges' relaxations, the points of both curves, and the searches for lower electronic states (217 atoms): 517 s on one H100.", "HISS relaxation of the perfect supercell, and band edges in the primitive cell, in our DFT code (216 atoms): 29 s on one H200.", "r²SCAN in our DFT code: both charges' relaxations, the points of both curves, and the searches for lower electronic states (217 atoms): 3,083 s on 32 vCPUs (AMD EPYC 9755).", "r²SCAN relaxation of the perfect supercell, and band edges in the primitive cell, in our DFT code (216 atoms): 44 s on 32 vCPUs (AMD EPYC)."]}